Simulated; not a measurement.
{"formula": "NbPtGa", "space_group": "F-43m", "property": "Raman spectrum", "method": {"name": "harmonic modes at Γ, from force constants, Born charges and Raman tensors by perturbation theory in r²SCAN, with Placzek's formula for a powder's areas at 532 nm and 300 K, off resonance", "program": "The DFT code, with our own scripts for the modes, their symmetries and their areas", "known_error": "In our tests on 40 insulators, half of 110 measured Raman lines were met within 1.4%, and nine in ten within 7%; the line of largest area was the one that is measured strongest in 8 of 10 crystals (whose spectra we took from memory), and no efficiency was set against a measured one."}, "notes": ["Strongest means of largest area. Widths aren't calculated, and a narrow line may stand taller.", "Stability away from Γ wasn't calculated.", "The values leave out spin–orbit coupling.", "The remaining notes are on the crystal's structure and ground state.", "In an intermetallic compound, boride, carbide or silicide of a transition metal, the gap in r²SCAN can be too wide as well as too narrow.", "With spin–orbit coupling a gap in r²SCAN is usually too narrow, so it needn't be nearer the real one than the gap without."], "caution": "Some of these results are doubtful; see the notes after them.", "values": {"lines_allowed_by_symmetry": 2, "strongest_line_cm-1": 189, "strongest_line_percent_of_area": 63, "strongest_line_efficiency_1e-9_per_cm_per_sr": 18000, "total_efficiency_1e-9_per_cm_per_sr": 29000, "lines": [{"frequency_cm-1": 189, "symmetry": "T2", "area_percent_of_strongest": 100, "kinetic_energy_and_motion": "Ga 80%"}, {"frequency_cm-1": 213, "symmetry": "T2", "area_percent_of_strongest": 59, "kinetic_energy_and_motion": "Nb 65%, Pt 35%"}], "optical_modes_by_where_symmetry_allows_them": {"Raman and infrared": "2T2"}, "mean_electronic_permittivity": 22.91}, "structure": {"cell": {"a": 6.027}, "sites": [["Nb", "4a", 0, 0, 0], ["Pt", "4c", 0.25, 0.25, 0.25], ["Ga", "4b", 0.5, 0.5, 0.5]], "relaxed_in": "r²SCAN", "starting_structure": "a calculated one from the Alexandria database"}, "ground_state": {"method": "r²SCAN", "program": "dft", "energy_above_hull_meV_per_atom": 0, "magnetic_order": "none"}, "notes_on_the_results": {"notes": ["With a least direct gap of only 0.74 eV in r²SCAN, the Raman strengths are rough, and in our test a gap of 1.2 eV gave ZnO the wrong strongest line. They grow fast as a gap narrows, so any error in the gap shows in them, and a laser of 2.33 eV that is near the real gap, or above it, gives other strengths, by resonance.", "Polar modes are given at their transverse frequencies, with only the Raman area that is scattered within about 15 cm⁻¹ of those. Their longitudinal and oblique waves scatter at other frequencies, up to 240 cm⁻¹, and are left out of the lines, the total and the shares."]}, "run_times": {"this_property": ["r²SCAN DFPT Γ-point phonons, permittivity and Born charges with their ground state (3 atoms, 9×9×9 k-mesh, 11×11×11 k-mesh for the density and further k-points of its own for the field's response): 37 s on 4 vCPUs (AMD EPYC).", "r²SCAN DFPT Raman tensors and χ⁽²⁾ with their ground state (3 atoms, 6×6×6 k-mesh, 10×10×10 k-mesh for the density and further k-points of its own for the field's response): 46 s on 16 vCPUs (AMD EPYC).", "Together these used 15 vCPU-minutes."]}}